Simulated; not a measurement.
{"formula": "Rb2Cu2ThSe4", "space_group": "C2/m", "property": "band gap", "method": {"name": "HSE06, without phonons or spin–orbit coupling, but for the values that name the coupling", "program": "dft", "known_error": "In our tests on 80 compounds of Cu or Ag, HSE06 missed the measured gap by 0.35 eV on average, and was usually too narrow."}, "notes": ["The change that spin–orbit coupling makes to the gap is from HSE06 made self-consistent with it."], "values": {"band_gap_eV": 1.6, "gap_type": "direct", "valence_top_at": "Γ", "conduction_bottom_at": "Γ", "least_direct_gap_eV": 1.6, "band_gap_with_spin_orbit_eV": 1.58, "least_direct_gap_with_spin_orbit_eV": 1.58}, "structure": {"cell": {"a": 15.104, "b": 4.166, "c": 8.058, "beta": 109.21}, "sites": [["Rb", "4i", 0.1381, 0, 0.5627], ["Cu", "4i", 0.3206, 0, 0.012], ["Th", "2a", 0, 0, 0], ["Se", "4i", 0.2015, 0, 0.1697], ["Se", "4i", 0.4777, 0, 0.2373]], "relaxed_in": "r²SCAN+rVV10", "starting_structure": "a calculated one from the Alexandria database"}, "ground_state": {"method": "r²SCAN+rVV10", "program": "dft", "energy_above_hull_meV_per_atom": 0, "band_gap_eV": 1.03, "band_gap_with_spin_orbit_eV": 1.02, "magnetic_order": "none"}, "run_times": {"this_property": ["HSE06 single point with band energies (9 atoms, 80 k-points, bands at 5 k-points): 18 s on 16 vCPUs (AMD EPYC).", "HSE06 single point (9 atoms, 16 k-points): 6 s on 16 vCPUs (AMD EPYC).", "HSE06+SOC single point (9 atoms, 16 k-points): 94 s on 16 vCPUs (Intel Xeon).", "Together these used 31 vCPU-minutes."]}}